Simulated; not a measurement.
{"formula": "Cu2MnAl", "space_group": "Fm-3m", "property": "relaxed structure and ground state", "method": {"name": "r²SCANh", "program": "dft", "in_general": "The crystal is relaxed with density functional theory in a plane-wave PAW code, using r²SCANh, a hybrid of r²SCAN with a tenth of exact exchange, with spin. DFT starts from a learned potential's guess (PET-MAD or PET-OMat) where that lies near the starting structure, and from the starting structure too where the guess goes far. A few collinear magnetic orders are tried wherever a moment survives, and the relaxation keeps the starting symmetry unless such an order lowers it. All this is at 0 K, for perfectly ordered crystals, without zero-point energy, spin–orbit coupling, a Hubbard U or long-range dispersion forces. Here r²SCAN relaxes each crystal first and searches its magnetic orders. r²SCANh then relaxes it again on a coarser k-mesh, and its energy is corrected to the usual mesh by the change that r²SCAN shows between the two. That leaves an error of about 2 meV per atom in an insulator, and up to 20 in a metal. Where both functionals give a crystal no moments and a gap of over 0.15 eV, and r²SCAN shows that the coarser mesh displaces its structure, that is corrected in the same way.", "caveats": ["In a magnetic alloy or element, r²SCANh has several states of the d orbitals, and one of lower symmetry may lie below this one. In our tests in HSE06 one did in four of eight such metals, by 0.04 to 0.21 eV per atom. Opposed spins can themselves lower the symmetry and reach such a state, so the difference between the two orders may be off by as much."]}, "notes": ["In a magnetic alloy or element, r²SCANh has several states of the d orbitals, and one of lower symmetry may lie below this one. In our tests in HSE06 one did in four of eight such metals, by 0.04 to 0.21 eV per atom. Opposed spins can themselves lower the symmetry and reach such a state, so the difference between the two orders may be off by as much.", "r²SCANh began from r²SCAN's result, and ran on a coarser k-mesh. Its energy is corrected to the usual mesh by the change that r²SCAN shows between the two, which in a metal leaves it uncertain by 5 to 20 meV per atom."], "structure": {"cell": {"a": 5.923}, "sites": [["Cu", "8c", 0.25, 0.25, 0.25], ["Mn", "4a", 0, 0, 0], ["Al", "4b", 0.5, 0.5, 0.5]], "relaxed_in": "r²SCANh", "starting_structure": "a measured one from the Crystallography Open Database", "before_relaxation": {"space_group": "Fm-3m", "cell": {"a": 5.95}, "sites": [["Cu", "8c", 0.25, 0.25, 0.25], ["Mn", "4a", 0, 0, 0], ["Al", "4b", 0.5, 0.5, 0.5]]}}, "values": {"volume_Å3_per_atom": 12.99, "density_g_per_cm3": 6.68, "formation_energy_eV_per_atom": -0.226, "band_gap_eV": 0.0, "magnetic_order": "ferromagnetic", "net_spin_moment_μB_per_formula_unit": 3.67, "largest_atomic_spin_moment_μB": 3.88}, "measured": ["Measured at an unlisted temperature: a = 5.950 Å (Wyckoff, The Structure of Crystals, second edition, 1931; COD 5910083). Cells that old were often given in kX units, and so may be 0.2% too short. The relaxed volume is 1.4% smaller."], "notes_on_the_results": {"notes": ["Relaxed Cu₂MnAl: space group Fm-3m, 4 atoms in the primitive cell, 12.99 Å³ per atom, 6.68 g/cm³", "Neighbours: Cu has 4 Mn at 2.56 Å, 4 Al at 2.56 Å and 6 Cu at 2.96 Å. Mn has 8 Cu at 2.56 Å and 6 Al at 2.96 Å. Al has 8 Cu at 2.56 Å and 6 Mn at 2.96 Å.", "Formation energy: −0.226 eV per atom, from fcc Cu (space group Fm-3m), antiferromagnetic δ-Mn (space group Im-3m, not its usual form) and fcc Al (space group Fm-3m).", "Magnetism: undecided, since r²SCANh can't rank its best parallel and opposed orders. The results here are for the one that is ferromagnetic, with a net moment of 3.67 μB per formula unit (μ₀M = 0.824 T). The moments within atomic spheres, whose radii are about 0.4 of each atom's shortest bond and so grow with it, are Mn 3.88, Al −0.10 μB. r²SCAN searched the magnetic orders from five collinear starts, and its best with opposed spins was then relaxed in r²SCANh too. In r²SCANh that lies 33 meV per Mn above parallel spins, give or take 80 on these k-meshes, which is too little to rank them. In r²SCAN itself, the best order with opposed spins lies 96 meV per Mn above parallel spins.", "r²SCAN had relaxed the crystal to 12.88 Å³ per atom.", "Band gap (r²SCANh): none, so it is a metal."]}, "run_times": {"this_calculation": ["r²SCAN single point, 12 runs (spin-polarised): from 4 s (4 atoms, 6×6×6 k-mesh) to 15 s (8 atoms, 768 k-points) on 4 vCPUs, summing to 1.7 min.", "r²SCAN single point (16 atoms, 384 k-points, spin-polarised): 16 s on 16 vCPUs (AMD EPYC).", "r²SCAN relaxation, 2 runs (4 atoms, spin-polarised): 7 s (9×9×9 k-mesh, 5 steps) and 10 s (16×16×16 k-mesh, 4 steps) on 4 vCPUs.", "r²SCAN relaxation, 4 runs (spin-polarised): from 8 s (8 atoms, 768 k-points, 4 steps) to 18 s (8 atoms, 392 k-points, 5 steps) on 16 vCPUs (AMD EPYC), summing to 56 s.", "r²SCANh single point, 4 runs (spin-polarised): from 42 s (4 atoms, 432 k-points) to 3.0 min (8 atoms, 216 k-points) on 16 vCPUs, summing to 6.9 min.", "r²SCANh relaxation, 2 runs (spin-polarised, 4 steps): 1.9 min (4 atoms, 432 k-points) and 4.0 min (8 atoms, 216 k-points) on 16 vCPUs (AMD EPYC).", "Together these used 3.9 vCPU-hours."]}}